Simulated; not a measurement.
{"formula": "Ca8Mg5Fe2Si16O48", "space_group": "C2", "property": "relaxed structure and formation energy", "method": {"name": "r²SCAN+U (U = 2.5 eV on Fe)", "program": "dft", "known_error": "On oxides and halides with a U in our tests, it missed measured formation enthalpies by 0.03 eV per atom and volumes by 1% on average. Its competing phases and elements may have used any of our builds. Put on one zero, their energies agreed within 0.13 meV per atom in nine of ten, but about one magnetic run in fifty ended in another state."}, "notes": ["A learned potential took the relaxation's first steps, and DFT finished it. No distortion of lower symmetry was looked for, except any that an order of spins or orbitals brings, so the crystal may be unstable against one.", "The hull is built from a list of measured and predicted phases of these elements, in the same method. Most of those were relaxed by a learned potential and then loosely by DFT, which in a few left the potential's cell as it was.", "The energies of the metals with a U, and of O₂, F₂ and Cl₂, each have a shift that is fitted to measured formation enthalpies.", "A label such as Ca1 counts that element's sites, in the structure's order.", "In our tests on oxides, the gap in r²SCAN with a U missed measured ones by 0.5 eV on average, and was about as often too wide as too narrow.", "r²SCAN+U can choose the wrong magnetic order, or give one to a crystal that really has none."], "values": {"formation_energy_eV_per_atom": -3.162, "energy_above_hull_meV_per_atom": 23, "band_gap_eV": 2.83, "density_g_per_cm3": 3.34, "volume_Å3_per_atom": 11.14, "magnetic_order": "antiferromagnetic", "kind_of_order_is_decided_in_this_method": true, "net_moment_μB_per_formula_unit": 0.0, "dimensions_of_bonding": 3, "is_polar": true, "nearest_neighbours_Å": {"Si–O": 1.56, "Fe–O": 1.95, "Mg–O": 2.0, "Ca–O": 2.26}, "neighbours": {"Ca1, Ca4 and Ca5": "8 O at 2.31 to 2.82 Å [more O from 3.14 Å]", "Ca2": "8 O at 2.30 to 2.66 Å", "Ca3": "8 O at 2.26 to 3.00 Å [2 more O at 3.45 to 3.50 Å]", "Mg1, Mg2 and Mg3": "6 O at 2.00 to 2.16 Å [MgO₆ octahedron, angles 80 to 95°]", "Fe": "6 O at 1.95 to 2.09 Å [FeO₆ octahedron, angles 81 to 98°]", "Si1, Si2, Si3, Si4, Si5, Si6, Si7 and Si8": "4 O at 1.56 to 1.69 Å [SiO₄ tetrahedron, angles 101 to 120°]", "O1, O2, O12, O13, O14, O23 and O24": "2 Si at 1.64 to 1.69 Å (132 to 137° apart) and 2 Ca at 2.50 to 2.82 Å", "O3, O10, O15 and O21": "1 Si at 1.60 Å, 2 Mg at 2.06 to 2.16 Å and 1 Ca at 2.34 to 2.40 Å", "O4, O8, O16 and O18": "1 Si at 1.59 to 1.61 Å, 1 Fe at 1.95 to 2.07 Å and 1 Ca at 2.26 to 2.38 Å", "O5, O7, O17, O19 and O20": "1 Si at 1.58 to 1.59 Å, 1 Mg at 2.00 to 2.06 Å and 1 Ca at 2.31 to 2.39 Å", "O6": "1 Si at 1.56 Å and 1 Ca at 2.26 Å", "O9 and O22": "1 Si at 1.61 to 1.62 Å, 1 Fe at 2.06 to 2.09 Å, 1 Mg at 2.09 Å and 1 Ca at 2.38 to 2.40 Å", "O11": "2 Si at 1.66 and 1.67 Å (137° apart) and 2 Ca at 2.58 and 3.00 Å"}, "shortest_distances_of_other_pairs_Å": {"Ca–Si": 3.03, "Si–Si": 3.08, "Mg–Mg": 3.1, "Mg–Fe": 3.17, "Ca–Fe": 3.18, "Mg–Si": 3.2, "Fe–Si": 3.2, "Ca–Mg": 3.22}, "lowest_mixture_of_other_formulas": [{"formula": "CaMgSi2O6", "space_group": "C2/c", "share_of_atoms": 0.633, "formation_energy_eV_per_atom": -3.283, "structure_is_from": "the Materials Project"}, {"formula": "Ca3Fe2Si3O12", "space_group": "Ia-3d", "share_of_atoms": 0.253, "formation_energy_eV_per_atom": -2.969, "structure_is_from": "the Materials Project"}, {"formula": "SiO2", "space_group": "P3_221", "share_of_atoms": 0.114, "formation_energy_eV_per_atom": -3.12, "structure_is_from": "the Materials Project"}], "energy_above_that_mixture_meV_per_atom": 23}, "structure": {"cell": {"a": 12.213, "b": 8.932, "c": 16.183, "beta": 94.1}, "sites": [["Ca", "2a", 0, 0, 0], ["Ca", "2b", 0, 0.5092, 0.5], ["Ca", "4c", 0.1121, 0.9122, 0.3872], ["Ca", "4c", 0.1278, 0.3995, 0.877], ["Ca", "4c", 0.2471, 1.0005, 0.7447], ["Mg", "2a", 0, 0.6092, 0], ["Mg", "4c", 0.1264, 0.7916, 0.8749], ["Mg", "4c", 0.2448, 0.1047, 0.249], ["Fe", "4c", 0.1175, 0.2891, 0.3797], ["Si", "4c", 0.0125, 0.6046, 0.2734], ["Si", "4c", 0.0178, 0.1101, 0.7732], ["Si", "4c", 0.1113, 0.2951, 0.1024], ["Si", "4c", 0.1182, 0.7889, 0.6042], ["Si", "4c", 0.1365, 0.7922, 0.1481], ["Si", "4c", 0.1444, 0.3007, 0.6499], ["Si", "4c", 0.2366, 0.1072, 0.9771], ["Si", "4c", 0.2385, 0.61, 0.4756], ["O", "4c", 0.0121, 0.1849, 0.137], ["O", "4c", 0.018, 0.6764, 0.6361], ["O", "4c", 0.0294, 0.7866, 0.0848], ["O", "4c", 0.0334, 0.3135, 0.5911], ["O", "4c", 0.0509, 0.4511, 0.0865], ["O", "4c", 0.0684, 0.9502, 0.5976], ["O", "4c", 0.0751, 0.9524, 0.7897], ["O", "4c", 0.0762, 0.4487, 0.2898], ["O", "4c", 0.0877, 0.1188, 0.2925], ["O", "4c", 0.0953, 0.6079, 0.7893], ["O", "4c", 0.1103, 0.7136, 0.2379], ["O", "4c", 0.1162, 0.2223, 0.74], ["O", "4c", 0.1371, 0.717, 0.5105], ["O", "4c", 0.1377, 0.2178, 0.0119], ["O", "4c", 0.1565, 0.6131, 0.9594], ["O", "4c", 0.1603, 0.1237, 0.4573], ["O", "4c", 0.1773, 0.9501, 0.9619], ["O", "4c", 0.1785, 0.4506, 0.46], ["O", "4c", 0.1943, 0.9505, 0.1626], ["O", "4c", 0.2118, 0.451, 0.6646], ["O", "4c", 0.2181, 0.2884, 0.166], ["O", "4c", 0.2289, 0.7769, 0.6649], ["O", "4c", 0.2375, 0.1841, 0.6143], ["O", "4c", 0.2364, 0.6842, 0.1129]], "relaxed_in": "r²SCAN+U (U = 2.5 eV on Fe)", "before_relaxation": {"source": "a calculated one from the Materials Project", "space_group": "C2", "cell": {"a": 12.333, "b": 9.061, "c": 16.418, "beta": 94.01}, "sites": [["Ca", "2a", 0, 0, 0], ["Ca", "2b", 0, 0.5076, 0.5], ["Ca", "4c", 0.1125, 0.9181, 0.3886], ["Ca", "4c", 0.1269, 0.4013, 0.8766], ["Ca", "4c", 0.2457, 0.9995, 0.744], ["Mg", "2a", 0, 0.6088, 0], ["Mg", "4c", 0.1256, 0.7938, 0.8746], ["Mg", "4c", 0.2459, 0.1047, 0.2498], ["Fe", "4c", 0.1188, 0.293, 0.3803], ["Si", "4c", 0.0138, 0.6059, 0.2734], ["Si", "4c", 0.0164, 0.1114, 0.7726], ["Si", "4c", 0.1122, 0.2958, 0.1031], ["Si", "4c", 0.1166, 0.7889, 0.6039], ["Si", "4c", 0.1373, 0.7928, 0.148], ["Si", "4c", 0.1435, 0.3012, 0.6498], ["Si", "4c", 0.2366, 0.1083, 0.9776], ["Si", "4c", 0.2381, 0.6127, 0.4757], ["O", "4c", 0.013, 0.1869, 0.1383], ["O", "4c", 0.0165, 0.6777, 0.6365], ["O", "4c", 0.03, 0.7881, 0.0849], ["O", "4c", 0.032, 0.3139, 0.5914], ["O", "4c", 0.0511, 0.4504, 0.0863], ["O", "4c", 0.0666, 0.9492, 0.5956], ["O", "4c", 0.0742, 0.9547, 0.7893], ["O", "4c", 0.0781, 0.4513, 0.2907], ["O", "4c", 0.0891, 0.1195, 0.2928], ["O", "4c", 0.0942, 0.6083, 0.7889], ["O", "4c", 0.1116, 0.7126, 0.2369], ["O", "4c", 0.1153, 0.2221, 0.7391], ["O", "4c", 0.1358, 0.7169, 0.5106], ["O", "4c", 0.1379, 0.2174, 0.0133], ["O", "4c", 0.1563, 0.6134, 0.9592], ["O", "4c", 0.161, 0.1278, 0.4572], ["O", "4c", 0.1764, 0.9528, 0.9613], ["O", "4c", 0.1791, 0.4532, 0.4601], ["O", "4c", 0.1961, 0.9495, 0.1639], ["O", "4c", 0.2108, 0.4509, 0.664], ["O", "4c", 0.2192, 0.2896, 0.1664], ["O", "4c", 0.2269, 0.778, 0.6648], ["O", "4c", 0.2363, 0.1853, 0.6136], ["O", "4c", 0.2371, 0.6869, 0.1116]]}}, "notes_on_the_results": {"notes": ["Through its 8 O, each Ca shares edges with 2 Ca, 0 to 3 Mg, 0 to 2 Fe and 4 Si, and corners with 4 Si. Through their 6 O, Mg1 and Mg2 each share edges with 3 Ca and 2 Mg, and corners with 6 Si. Through its 6 O, Mg3 shares edges with 3 Ca, 1 Mg and 1 Fe, and corners with 6 Si. Through its 6 O, Fe shares edges with 3 Ca and 1 Mg, and corners with 6 Si. Through its 4 O, each Si shares edges with 2 Ca, and corners with 2 Ca, 0 to 3 Mg, 0 to 2 Fe and 2 Si (Si–O–Si 132 to 137°).", "The formation energy is relative to fcc Ca, hcp Mg, Fe's fitted energy, diamond Si and O₂'s fitted energy.", "No other structure of this formula was found to lie lower.", "Occupations of the d shells' natural orbitals, out of 1 for each spin, with U = 2.5 eV on Fe: Fe, majority 1.00 × 3, 0.99 × 2 and minority 0.24, 0.22, 0.10, 0.08, 0.07.", "Whether the band gap is direct is left open, since the calculated cell, of 158 atoms, is nearly 8 copies of a smaller one, whose bands it folds together."]}, "run_times": {"relaxation_and_ground_state": ["The learned potential PET-OMat, first guess at the structure, which DFT may not use (79 atoms): 39 s on 4 vCPUs (AMD EPYC).", "r²SCAN+U single point, 10 runs (spin-polarised): from 29 s (79 atoms, 16 k-points, light settings) to 6.4 min (158 atoms, 24 k-points) on 16 vCPUs, summing to 14 min.", "r²SCAN+U single point, 7 runs: from 57 s (79 atoms, 9 k-points, light settings) to 3.5 min (158 atoms, 4 k-points, spin-polarised, light settings) on 4 vCPUs (Intel Xeon), summing to 16 min.", "r²SCAN+U single point, 6 runs (spin-polarised): from 4 s (79 atoms, 9 k-points, light settings) to 6 s (79 atoms, 50 k-points) on one H100 GPU, summing to 32 s.", "r²SCAN+U relaxation (79 atoms, 16 k-points, spin-polarised, 7 steps): 76 s on 16 vCPUs (AMD EPYC).", "r²SCAN+U single point with band energies, 2 runs (158 atoms, 24 k-points, spin-polarised): 6.0 min (bands at 24 k-points) and 10 min (bands at 32 k-points) on 16 vCPUs (AMD EPYC).", "Together these used 9.6 vCPU-hours and 32 s of an H100."]}}